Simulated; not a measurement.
{"material": "amorphous C₇₅H₂₅ at 1.807 g/cm³", "nominal_atomic_percent": {"C": 75.0, "H": 25.0}, "how_its_cells_were_made": "Learned potentials (NEPs) cooled 6 melts of about 120 atoms (starting temperature 4000 K) at 35 to 140 K/ps, at the stated density. Of several coolings of each, the amorphous one of lowest energy was annealed by the learned potential PET-MAD. The amorphous ones were 6 from NEP89. VASP, in r²SCAN+rVV10 without spin, then relaxed each glass's atoms at 0 K. Springs hindered gas molecules from forming while it was hot. The density is an input. So fast a quench leaves far more dangling bonds than a real film has, and the composition may really crystallise or unmix.", "cell": "Number 3 of 6. One cell's values scatter about the glass's.", "atoms_in_the_cell": {"C": 90, "H": 30}, "structure": {"method": "A learned potential's quench, last relaxed in r²SCAN+rVV10 by our DFT code.", "cubic_cell_side_angstrom": 10.07, "positions_angstrom": {"C": [[2.35, 5.75, 8.31], [6.18, 0.08, 6.68], [0.55, 1.51, 0.33], [3.41, 3.58, 1.34], [7.62, 3.65, 1.5], [6.0, 7.19, 4.49], [3.38, 6.66, 8.33], [5.61, 0.38, 4.35], [8.28, 5.84, 6.96], [0.95, 4.84, 4.58], [0.0, 8.25, 7.07], [7.33, 4.66, 7.15], [8.64, 8.34, 0.46], [1.07, 1.32, 8.99], [8.53, 1.59, 4.3], [4.0, 4.98, 4.7], [3.5, 3.87, 6.97], [2.12, 3.21, 1.96], [4.83, 3.17, 1.87], [8.44, 2.52, 1.29], [1.32, 9.3, 1.02], [0.78, 9.05, 9.68], [9.73, 8.28, 9.45], [3.88, 0.06, 0.61], [4.39, 6.4, 9.32], [0.04, 7.12, 1.96], [4.8, 2.16, 2.92], [9.89, 2.66, 0.95], [0.95, 10.0, 8.63], [0.34, 5.9, 2.59], [6.07, 9.29, 7.89], [7.91, 3.33, 7.62], [3.44, 4.41, 0.19], [3.73, 6.3, 3.99], [1.65, 2.23, 7.91], [7.97, 6.11, 1.38], [3.52, 1.93, 3.5], [5.07, 8.27, 8.14], [6.68, 6.23, 0.78], [7.56, 2.22, 6.64], [3.86, 7.82, 7.56], [1.03, 2.07, 4.01], [1.44, 1.69, 6.52], [2.89, 9.44, 1.19], [8.45, 4.81, 1.67], [0.6, 3.61, 1.61], [9.44, 7.71, 8.17], [8.16, 1.19, 1.98], [1.08, 8.07, 1.93], [3.08, 4.36, 5.76], [1.34, 5.75, 3.58], [6.3, 1.57, 6.86], [4.57, 8.27, 2.78], [4.97, 3.69, 7.23], [0.66, 9.53, 7.28], [0.99, 0.37, 6.28], [5.95, 4.75, 7.07], [7.08, 9.39, 8.86], [1.77, 3.96, 5.34], [0.53, 0.52, 1.27], [4.77, 7.22, 3.71], [6.01, 1.42, 3.57], [2.27, 7.69, 2.59], [2.22, 2.36, 3.08], [9.84, 4.71, 2.05], [2.37, 4.47, 9.16], [6.42, 7.4, 0.02], [6.06, 3.88, 1.44], [3.29, 8.42, 6.34], [8.85, 7.18, 1.34], [6.2, 9.61, 5.41], [8.49, 2.02, 5.66], [8.51, 6.62, 8.07], [9.68, 4.98, 5.16], [2.48, 3.37, 8.02], [7.31, 8.46, 9.88], [9.87, 7.49, 5.76], [9.23, 6.07, 5.86], [4.52, 5.29, 0.1], [5.77, 5.14, 0.81], [7.52, 1.48, 3.35], [5.21, 2.3, 7.28], [6.51, 8.2, 5.25], [5.31, 7.4, 9.26], [3.95, 0.99, 9.56], [9.6, 0.65, 2.41], [2.48, 6.56, 3.43], [1.37, 2.58, 5.4], [9.89, 1.5, 3.64], [3.33, 8.51, 2.22]], "H": [[3.6, 0.51, 8.65], [7.85, 0.08, 8.7], [4.98, 1.31, 9.42], [5.54, 5.74, 6.88], [5.44, 8.85, 2.51], [3.98, 4.25, 3.89], [1.38, 4.33, 9.6], [6.46, 6.22, 4.66], [7.5, 3.12, 8.61], [3.5, 1.41, 4.44], [7.27, 7.88, 5.95], [9.0, 3.41, 7.72], [7.57, 0.47, 1.41], [2.39, 7.92, 6.01], [9.12, 4.07, 5.37], [4.3, 1.71, 7.37], [0.74, 7.39, 5.21], [4.85, 9.91, 1.03], [1.51, 5.83, 7.63], [9.45, 2.45, 5.94], [3.06, 9.48, 6.5], [8.86, 9.25, 1.0], [0.83, 0.08, 5.25], [3.34, 1.88, 9.71], [9.23, 8.08, 5.08], [5.01, 4.96, 5.07], [9.45, 9.72, 2.83], [8.01, 6.3, 8.97], [4.57, 0.1, 4.26], [4.01, 8.39, 5.53]]}}, "density": {"method": "It's an input.", "g_per_cm3": 1.81}, "pressure": {"method": "The static pressure at that density, in r²SCAN+rVV10 by our DFT code.", "known_error": "It was within 1.5 GPa of VASP's in 19 films. It depends on the quench, and isn't a prediction of a deposited film's stress.", "gpa": -3.5}, "thermal_conductivity": {"method": "Calculated by the harmonic theory of Allen and Feldman, in r²SCAN+rVV10 without spin, by our plane-wave PAW DFT code. That relaxed the cell's atoms again at its volume, to 0.003 eV/Å, and found its force constants by perturbation theory, at 500 eV and the k-point (¼, ¼, ¼). They were interpolated to 4×4×4 wavevectors. The long-ranged forces of the Born charges are left out in this cell, where the filled and empty levels at that k-point, which may be a defect's, lie within 0.5 eV, and the levels there are smeared by 0.05 eV. A mode's diffusivity sums its couplings to the others by the heat flux, and we gave that sum's delta function a Gaussian's standard deviation of 2.5 meV, which is four spacings of the lower half of the modes. The modes have Bose–Einstein statistics, and the structure is frozen at every temperature. Anharmonicity, the long free paths of sound waves, any electrons' heat and a film's interfaces are left out.", "known_error": "It failed its check, and can read far too low. For 17 films of silicon nitride, silicon and carbon at room temperature, it gave a median 0.7 of the measured value, and 0.4 to 1.0 for eight in ten. It told them apart no better than one constant does. Hydrogenated silicon came out at a third of the measured value, and a bulk diamond-like carbon at under a tenth. Three carbon films read 0.8 to 1.5 at room temperature, and 0.4 to 0.9 at 100 K.", "cautions": ["Some of these results are doubtful; see the notes after them."], "at_300_k_w_per_m_k": 1.21, "along_x_y_and_z_at_300_k_w_per_m_k": [1.32, 1.32, 0.984], "by_temperature_w_per_m_k": {"100 K": 0.371, "150 K": 0.617, "200 K": 0.844, "250 K": 1.04, "300 K": 1.21, "400 K": 1.46, "500 K": 1.62, "600 K": 1.73}, "notes_on_the_results": {"cautions": ["In this cell, halving or doubling the Gaussian changes the value at 100 K by 10%."]}}, "run_times": ["r²SCAN+rVV10 relaxation, perturbation theory and Allen–Feldman sums in our DFT code (120 atoms): 489 s on 16 vCPUs (AMD EPYC)."]}